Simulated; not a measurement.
{"formula": "YAu6Ga", "space_group": "C2/m", "property": "orbital make-up of the electronic states", "method": {"name": "r²SCAN, with Löwdin's projections of the states", "program": "our DFT code", "known_error": "In our tests on 61 crystals, our DFT code and VASP agreed within 0.05 eV on a centre and 1 point on a share nine times in ten, but another choice of orbitals often changes a share by 10 to 60% of itself, and typically moves a centre by 0.1 eV, or by 0.3 for an early metal's d and 0.7 for a metal's p."}, "notes": ["Our DFT code projects the states on free atoms' orbitals, made orthogonal by Löwdin's method, and our own script averages over energy, so counts and shares are approximate.", "A shell's centre is the mean energy of the middle 80% of its filled states, over all its element's atoms, and its marks are the means around their 10% and 90% points. Its count includes its share of the bonds, so a formally empty shell has one too.", "Energies are from the Fermi level, and states are counted down to −12 eV, or −17 for Y 4d, Ga 4s and Ga 4p. A shell may have gaps between its marks, so its centre is a mean and needn't be a level. Weight in a distant band can pull a mark far out, and the centre too.", "Densities of states are of both spins, and are converged to about 5%, except beside narrow peaks and in dips. Those at the Fermi level are averaged over about 0.1 eV, so beside a steep edge they take in its tail.", "The rest of the states lies in shells that aren't named, such as most elements' outer s, or in no orbital, as between the atoms. Most metals' empty p shells aren't projected on, so their neighbours' counts and shares take in part of that weight.", "The d shell of Y is wide enough to take in part of the neighbours' states, so its weight in the filled states and at the Fermi level can be too high.", "These states are calculated without spin–orbit coupling, which would split Au 5d."], "structure": {"cell": {"a": 9.372, "b": 4.36, "c": 7.831, "beta": 112.47}, "sites": [["Y", "2a", 0, 0, 0], ["Au", "4i", 0.2207, 0, 0.3784], ["Au", "4i", 0.2602, 0, 0.8654], ["Au", "4i", 0.4798, 0, 0.2692], ["Ga", "2c", 0, 0, 0.5]], "relaxed_in": "r²SCAN", "starting_structure": "a calculated one from the Alexandria database"}, "values": {"filled_shells": {"Y 4d": {"electrons_per_atom": 2.2, "centre_eV": -3.48, "lower_mark_eV": -6.6, "upper_mark_eV": -0.5}, "Au 5d": {"electrons_per_atom": 9.7, "centre_eV": -4.74, "lower_mark_eV": -6.4, "upper_mark_eV": -3.1}, "Ga 4s": {"electrons_per_atom": 1.4, "centre_eV": -6.59, "lower_mark_eV": -9.5, "upper_mark_eV": -1.2}, "Ga 4p": {"electrons_per_atom": 2.5, "centre_eV": -4.12, "lower_mark_eV": -7.3, "upper_mark_eV": -0.5}}, "states_at_the_fermi_level_per_eV_per_atom": 0.28, "mean_states_per_eV_per_atom_in_ranges_from_the_fermi_level": {"−1.5 to 0 eV": 0.32, "−0.3 to 0 eV": 0.3, "0 to 0.3 eV": 0.27, "0 to 1.5 eV": 0.33}, "shares_at_the_fermi_level_percent": {"Y 4d": 23, "Au 5d": 20, "Ga 4p": 19, "Ga 4s": 4, "the rest": 35}, "states_at_the_fermi_level_per_eV_per_atom_of_its_element": {"Y 4d": 0.51, "Au 5d": 0.073, "Ga 4s": 0.081, "Ga 4p": 0.42}}, "ground_state": {"method": "r²SCAN", "program": "our DFT code", "energy_above_hull_meV_per_atom": 54, "magnetic_order": "none"}, "notes_on_the_results": {"notes": ["Within 1.5 eV of the Fermi level the density of states, per eV and atom and averaged over about 0.1 eV, is highest (0.43) at +0.90 eV. Within 1.5 eV of the Fermi level it is lowest (0.25) at +0.35 eV."]}, "run_times": {"this_property": ["Our DFT code, r²SCAN single point with density of states (8 atoms, 10×10×10 k-mesh, 18×18×18 k-mesh for the density of states): 86 s on 16 vCPUs (AMD EPYC)."]}}